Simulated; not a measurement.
{"formula": "AlVO4", "space_group": "I-4", "property": "point defect", "of": {"defect": "Mg on Al's site"}, "method": {"name": "r²SCAN supercell at one k-point, searched from several starting structures in PBEsol, corrected for its size, and set against HSE06's band edges", "program": "VASP 6.6.1, with our DFT code for the band edges and the permittivity, and pydefect 0.10.1 for the correction", "known_error": "Twenty-four acceptors' levels were 0.26 eV from measured ones on average, and mostly too deep, and localised holes were up to 0.8 eV too deep; formation energies were 0.5 eV off for Schottky and Frenkel pairs, nearly all in halides, and a like calculation of neutral oxygen vacancies was 0.8 eV off."}, "notes": ["Charges from +1 to −1 were calculated, in a supercell of 48 atoms whose images lie 11.1 Å apart. There, at one mean-value k-point, away from Γ, VASP relaxed nine defect structures with PBEsol, and then, with r²SCAN, the best at each charge that the defect held. A relaxation stops, often at its first step in the second functional, once it is predicted to gain under 4 meV more in the first or 8 meV in the second, and that gain is counted. One that runs out of steps may have up to 50 meV left. The size correction (after Kumagai and Oba) uses a static permittivity of 4.4 to 4.5 by axis.", "Only the nearest neighbours are listed, so longer bonds may be left out. In such a compound of V, HSE06's gap may be too wide as well as too narrow, and the levels' depths err with it. The edges' error also passes into the formation energies of charged states, and of those with a shallow or localised carrier.", "The remaining notes are on the crystal's structure and ground state.", "In our tests on thirteen oxides of pentavalent V, the gap in r²SCAN was from 13% narrower than the measured one to 30% wider, and more often wider."], "caution": "Some of these results are doubtful; see the notes after them.", "values": {"host_band_gap_eV": 5.02, "stable_charges": [0, -1], "further_charges_may_be_stable": true, "transition_levels": [{"charges": "0/-1", "above_valence_band_eV": 1.75, "below_conduction_band_eV": 3.27, "kind": "hole localised at the defect"}], "formation_energy_with_fermi_level_at_valence_band_top_eV": {"0": 2.21, "-1": 3.97}, "formation_energy_with_fermi_level_in_mid_gap_eV": 1.46, "growth_for_these_energies": {"favours_the_defect": "most", "chemical_potentials_from_elements_at_0_K_eV": {"Mg": -5.53, "Al": -6.62}, "in_equilibrium_with": ["the phases into which the crystal would decompose, in its place", "O₂ gas at 1000 K and 1 bar", "solid Al₂O₃ from the Materials Project", "solid V₂O₅ from our own calculations", "solid Mg₂V₂O₇ from the Materials Project"]}, "unpaired_electrons": {"0": 1, "-1": 0}, "capture_of_a_carrier": {"charge_before": 0, "captures": "electron", "zero_phonon_line_eV": 3.27, "relaxation_energy_eV": 0.94, "mean_phonon_energy_meV": 89, "huang_rhys_factor": null, "classical_barrier_to_nonradiative_capture_eV": 1.43, "emission_peak_if_radiative_eV": 2.32, "emission_width_at_300_K_eV": 0.7}}, "structure": {"cell": {"a": 5.547, "c": 7.937}, "sites": [["Al", "2a", 0, 0, 0], ["V", "2c", 0, 0.5, 0.25], ["O", "8g", 0.0438, 0.2536, 0.1267]], "relaxed_in": "r²SCAN", "starting_structure": "a calculated one from the Open Quantum Materials Database"}, "ground_state": {"method": "r²SCAN", "program": "our DFT code", "energy_above_hull_meV_per_atom": 40, "magnetic_order": "none"}, "notes_on_the_results": {"notes": ["Aligned by the mean electrostatic potential, HSE06's valence-band top lies 0.74 eV below r²SCAN's, and its conduction-band bottom 0.50 eV above r²SCAN's, whose gap is 3.78 eV with the supercell's settings. Unless it is said below, a deep level stays put while those edges move, so its depth changes by that edge's shift.", "At the level (0/−1) the hole is localised on a pair of O that were 2.76 Å apart. Its energy is taken from the orbital that it empties, in the distorted cell with that orbital filled, since r²SCAN would spread it out, and moves with the valence-band top from r²SCAN to HSE06. It isn't known whether the defect can turn positive, since no starting structure put a second hole into the first one's distortion.", "At a charge of −1, it has 4 O at 1.92 Å, where Al had 4 O at 1.75 Å. At a charge of 0 the defect has the localised hole. It is shared by two O, which close from 2.76 to 2.63 Å and hold 57% and 27% of its orbital.", "These energies put the crystal 6 meV per atom above its competing phases of other formulas, which is within the functional's error, so it is taken as level with them, which narrows the chemical potentials' range or fixes them.", "At a charge of 0 the defect can capture an electron from the conduction-band bottom, which frees 3.27 eV. The atoms then move, by 5.5 amu^½ Å in mass-weighted distance, and give 0.94 eV to phonons, so the emission peaks at 2.32 eV. Of that relaxation, 0.35 eV is the correction for the cell's size, mostly for the ions' polarisation beyond it. The motion and its forces are only those within the cell. By the forces that set off that motion, the phonons' mean energy is 89 meV, and so the Huang–Rhys factor is 11. That makes the band 0.68 eV wide at half its height in the cold, and 0.70 eV at 300 K. The two states' parabolas cross 1.4 eV up, which is the classical barrier to capture without light. Any error in HSE06's gap passes into these energies. Stiff modes rule the phonons' mean energy, and far softer ones the atoms' motion, so that Huang–Rhys factor can't be trusted. The electron is taken from its band's edge, though by this method it first traps itself in this crystal, by 0.87 eV, which would lower the zero-phonon line by as much. In our tests in GaN, this method's emission peaks were 0.15 to 0.9 eV too low.", "At a charge of +1 at least one starting structure didn't settle, or rearranged the whole cell, and is left out.", "By this method a hole also traps itself in the perfect crystal, by 0.49 eV, so no more than the rest of its depth binds it to the defect.", "O₂ is taken as no richer than at 1000 K and 1 bar, and all else is at 0 K. With the Fermi level less than 1.05 eV below the conduction-band bottom its energy is below zero, so it would form until it had pushed the Fermi level back.", "The remaining notes are on the crystal's structure and ground state.", "The crystal's relaxation moved far from the starting structure.", "The crystal lies 40 meV per atom above another structure of this formula, one from the Materials Project in space group P-1."]}, "run_times": {"this_property": ["Our DFT code, r²SCAN single point (6 atoms, 4×4×4 k-mesh): 5 s on 4 vCPUs (AMD EPYC).", "Our DFT code, HSE06 single point with band energies (6 atoms, 4×4×4 k-mesh, bands at 1 k-point): 13 s on 16 vCPUs (AMD EPYC).", "Our DFT code, r²SCAN single point with band energies (6 atoms, 6×6×6 k-mesh, bands at 4 k-points): 6 s on 4 vCPUs (AMD EPYC).", "Our DFT code, r²SCAN DFPT Γ-point phonons, permittivity and Born charges with their ground state (6 atoms, 4×4×4 k-mesh, further k-points of its own for the field's response): 20 s on 4 vCPUs (AMD EPYC).", "pydefect, finite-size charge corrections, 15 runs: 2 to 3 s each on 4 vCPUs (AMD EPYC), summing to 36 s.", "Its runs, timed or not, include those on the perfect crystal, and any on an element, but not those behind its hull of competing phases."]}}